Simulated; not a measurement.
{"formula": "Sr3MnNb2O9", "space_group": "P-3m1", "property": "altermagnetism and spin splitting", "method": {"name": "r²SCAN+U (U = 1.7 eV on Mn)", "program": "dft", "known_error": "Its classing of a given order agreed with a second analysis for all 137 antiferromagnets in our tests, so it is as sure as the calculated order and structure."}, "notes": ["These values belong to the calculated collinear order, which may well not be the real one, and another order would have others.", "The remaining notes are on the crystal's structure and ground state.", "In our tests on oxides of divalent Mn or Ni, the gap in r²SCAN with a U was mostly too narrow, by up to 1.8 eV.", "r²SCAN+U can choose the wrong magnetic order, or give one to a crystal that really has none."], "values": {"is_altermagnet": false, "largest_spin_moment_within_a_sphere_μB": 4.14}, "structure": {"cell": {"a": 5.717, "c": 7.043}, "sites": [["Sr", "1a", 0, 0, 0], ["Sr", "2d", "1/3", "2/3", 0.3314], ["Mn", "1b", 0, 0, 0.5], ["Nb", "2d", "1/3", "2/3", 0.8235], ["O", "3e", 0.5, 0, 0], ["O", "6i", 0.1712, 0.8288, 0.6776]], "relaxed_in": "r²SCAN+U (U = 1.7 eV on Mn)", "starting_structure": "a calculated one from the Open Quantum Materials Database"}, "ground_state": {"method": "r²SCAN+U", "program": "dft", "energy_above_hull_meV_per_atom": 7, "magnetic_order": "antiferromagnetic"}, "notes_on_the_results": {"notes": ["In the calculated order, spins are opposed in 2/3 of the Mn–Mn pairs at 5.72 Å and in none at 7.04 Å. The real crystal's pattern can be another.", "It isn't an altermagnet, since a translation takes one spin's atoms to the other's, which makes the two spins' bands the same at every k-point. None of the orders that were searched is one.", "The remaining notes are on the crystal's structure and ground state.", "The crystal lies 7 meV per atom above another structure of this formula, one from our own calculations in space group P321."]}}